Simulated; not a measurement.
{"fragment": "Mo(cyclo[CCHCHCHCH])Cp", "formula": "MoC10H9", "abbreviations": {"Cp": "cyclopentadienyl, C5H5"}, "face": "Mo(111)", "about": "Part of a network of reactions for the thermal atomic layer deposition of Mo on itself. The slab was cut from the crystal at rev-vdW-DF2's lattice (a = 3.149 Å), and is 9.7 Å thick, with its lowest 50% of atoms held. In rev-vdW-DF2 its surface energy is 8% above that of the lowest face that was tried, (110). In rev-vdW-DF2's tests of this slab with Cl, CO and an adatom, a finer k-mesh than the energies' moved an energy of adsorption by up to 0.03 eV (1.5%), a wider cell (where the site was the same) by 0.010 eV (0.6%), and more held layers by 0.06 eV (3.7%), where the percentages are of those energies' mean size.", "method": "Plane-wave PAW DFT. rev-vdW-DF2 made the structures and vibrations, from starts that learned potentials proposed, and r²SCAN+rVV10, optB88-vdW and RPBE are single points on those structures. optB88-vdW is close kin to rev-vdW-DF2, so their agreement shows little, and RPBE has no dispersion, so it binds large fragments too weakly. A star marks what is adsorbed. Each fragment is alone in its cell on a clean face, where a film that grows is crowded and rough. Energies are electronic, with no zero-point energy unless they say so. The slab is Mo108, with its lowest 54 atoms held, in a cell of 1.55 nm² by 27.5 Å, with a dipole correction. Its k-mesh is 2×2 shifted for structures and 2×2 shifted for energies, which are extrapolated from a Gaussian smearing of 0.2 eV. Each energy had a search for lower electronic states. rev-vdW-DF2's also tested for a magnet, and the other methods have spin only where it found one. Free molecules and solids were relaxed in rev-vdW-DF2 too, in cells and meshes of their own, and each method has one cutoff for them and the slab. Atoms count as bonded within 1.22 times the sum of their covalent radii plus 0.1 Å, and hollows of different stacking aren't told apart. Wavenumbers are with the slab held still, so by the reduced mass the stretch of a bond to one of its atoms is too low, by up to about half where that atom is much the lighter.", "search": "The learned potential PET-MAD relaxed 112 starts, which were made by docking it at random sites. It then tried 96 changes to the lowest. Another learned potential relaxed 144 more starts. DFT relaxed 5 of the proposed structures. Its state came from none of those searches' starts, but from a second search or a saddle's descent.", "known_errors": ["Against 9 binding energies of H, O and small molecules on Ru, Rh and Ir, derived from measurements, the mean absolute error was 0.33 eV (29% of the mean size) in rev-vdW-DF2, 0.49 (43%) in r²SCAN+rVV10, 0.33 (29%) in optB88-vdW and 0.29 (25%) in RPBE. In rev-vdW-DF2, all of them were too strong. RPBE's error is mostly that of NH₃ and two alkanes, which it binds too weakly or not at all. In rev-vdW-DF2, 7 differences between them of over 0.2 eV (0.61 on average) were 25% off, and 100% had the right sign. So rev-vdW-DF2 missed our pass mark (0.2 eV and 25%, with differences under 50% off and 85% right in sign). Trends between faces are barely tested. No measured case had a halogen, a precursor or a large ligand, or was on Mo or a compound.", "In all 26 whole reactions that were checked against tabulated enthalpies (of metal halides, carbonyls and RuO₄), all four methods put the way from the gaseous precursor to the film too far uphill, by a mean 1.6 to 1.9 eV a molecule (47% to 57% of the mean size). Their spread doesn't show this error, and how it's shared among the steps is unknown.", "A random 75 early fragments were searched again, about three times as hard and from another seed. In rev-vdW-DF2 that found a state over 0.1 eV lower (3% of a mean formation energy) in 6 of them, by at most 0.8 eV. The larger ones among them had had about 50 to 65 starts on PET-MAD, where later ones have 112."], "first_starts_that_became_something_else_on_PET-MAD": {"Mo(cyclo[CCCHCHCH])(Cp)* + H*": 6, "MoH(cyclo[CCHCHCHCH])2*": 5, "Mo([CH]1[CH][CH][C]([CH]2[CH][CH][CH][CH]2)[CH]1)*": 4, "MoH(cyclo[CCCHCHCH])(Cp)*": 3, "others": 8}, "formation_energy_eV": {"reaction": "Mo(solid) + 10 CH4(g) → Mo(cyclo[CCHCHCHCH])(Cp)* + 15.5 H2(g)", "rev-vdW-DF2": 7.78, "r²SCAN+rVV10": 8.84, "optB88-vdW": 7.88, "RPBE": 11.12, "range": "3.34 eV, 38% of their mean size (1.06 eV without RPBE)", "signs": "agree"}, "in_rev-vdW-DF2": {"bonded": "Mo to 7 Mo; C to 1 Mo (×7); C to 2 Mo (×2)", "bonds_to_the_slab_Å": {"Mo1–Mo(s)": [2.51, 2.63, 2.66, 2.77, 3.03, 3.04, 3.08], "C2–Mo(s)": [2.42], "C4–Mo(s)": [2.38], "C6–Mo(s)": [2.37], "C8–Mo(s)": [2.35], "C10–Mo(s)": [2.4], "C12–Mo(s)": [2.15, 2.27], "C13–Mo(s)": [2.45], "C15–Mo(s)": [2.59], "C19–Mo(s)": [2.59, 2.6]}, "own_bonds_Å": {"C2–C4": 1.43, "C4–C6": 1.43, "C6–C8": 1.43, "Mo1–C10": 2.62, "C2–C10": 1.44, "C8–C10": 1.43, "C12–C13": 1.46, "Mo1–C15": 2.62, "C13–C15": 1.43, "Mo1–C17": 2.23, "C15–C17": 1.45, "C12–C19": 1.46, "C17–C19": 1.46}, "bader_charge_e": -1.31, "bader_charges_e": {"Mo1": 0.34, "C2": -0.17, "C4": -0.12, "C6": -0.16, "C8": -0.12, "C10": -0.2, "C12": -0.46, "C13": -0.17, "C15": -0.2, "C17": -0.23, "C19": -0.23}, "work_function_eV": {"clean": 4.27, "with_it": 3.82}, "d_band_centre_of_the_bonded_atoms_when_clean_eV": -0.16, "largest_move_of_a_slab_atom_Å": 0.37, "wavenumbers_cm-1": "69 86 103 115 137 159 169 183 200 224 238 247 272 312 350 559 561 585 615 675 690 728 745 749 766 788 792 800 822 835 837 841 950 952 979 984 1016 1024 1037 1046 1087 1097 1200 1232 1251 1311 1323 1328 1339 1387 1393 2877 3056 3070 3071 3084 3088 3111 3130 3137", "poses_and_their_eV_above_it_on_the_structures_mesh": [["Mo to 7 Mo; C to 1 Mo (×7); C to 2 Mo (×2)", 0.0], ["Mo to 7 Mo; C to 2 Mo (×2); C to 1 Mo (×7); H to 1 Mo", 0.14], ["Mo to 7 Mo; C to 2 Mo (×4); C to 1 Mo (×4); H to 1 Mo", 0.28], ["Mo to 7 Mo; C to 1 Mo (×3); C to 2 Mo (×2)", 0.32]], "structure_Å": "Mo1 0.00 0.00 0.92; C2 1.33 1.77 2.58; H3 0.30 1.99 2.83; C4 2.33 2.74 2.28; H5 2.16 3.82 2.20; C6 3.58 2.08 2.16; H7 4.56 2.56 2.06; C8 3.36 0.68 2.31; H9 4.12 -0.10 2.29; C10 1.97 0.48 2.59; H11 1.53 -0.46 2.92; C12 -2.90 -1.89 1.43; C13 -1.76 -2.70 1.86; H14 -1.77 -3.79 1.88; C15 -0.80 -1.90 2.55; H16 -0.01 -2.30 3.19; C17 -1.31 -0.54 2.63; H18 -1.13 0.13 3.47; C19 -2.52 -0.53 1.82; H20 -3.28 0.27 1.90; Mo(s) 0.04 0.06 -1.58; Mo(s) -0.01 2.63 -0.68; Mo(s) 2.25 -1.26 -0.67; Mo(s) -2.26 -1.26 -0.65; Mo(s) -2.25 1.36 0.07; Mo(s) 0.00 -2.52 0.16; Mo(s) 2.22 1.34 0.37; Mo(s) -4.47 -2.55 0.11"}, "notes_on_the_results": {"doubts": ["It has a ring that lies on the slab, and holds its Mo by only one carbon, so it's well on the way to splitting."]}, "run_times": ["a search for a fragment's poses with the learned potential PET-MAD (128 atoms): 1,702 s on 16 vCPUs (AMD EPYC).", "relaxations with a learned potential, and not DFT (128 atoms): 51 s on one shared H100.", "rev-vdW-DF2 relaxation of a slab, 6 runs (108 to 128 atoms): 110 to 2,987 s each on 16 vCPUs (AMD EPYC, Intel Xeon).", "rev-vdW-DF2 single point on a slab, with a search for lower electronic states, 3 runs (108 to 128 atoms): 54 to 739 s each on 16 vCPUs (AMD EPYC, Intel Xeon).", "r²SCAN+rVV10 single point on a slab, with a search for lower electronic states, 2 runs (108 to 128 atoms): 297 to 330 s each on 16 vCPUs (AMD EPYC, Intel Xeon).", "optB88-vdW single point on a slab, with a search for lower electronic states, 2 runs (108 to 128 atoms): 64 to 293 s each on 16 vCPUs (AMD EPYC, Intel Xeon).", "RPBE single point on a slab, with a search for lower electronic states, 2 runs (108 to 128 atoms): 57 to 70 s each on 16 vCPUs (AMD EPYC).", "rev-vdW-DF2 force constants of an adsorbate by finite differences in the DFT code, 4 runs (128 atoms): 1,258 to 5,217 s each on 16 vCPUs (AMD EPYC, Intel Xeon)."]}